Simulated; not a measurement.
{"formula": "AgCu2AsS4", "space_group": "I-42m", "property": "surface energy and band edges", "of": {"face": "(1 1 0)", "terminations": ["S, with 2 Cu at 0.18 Å beneath it as cut", "AgAsS2, with S at 1.77 Å beneath it as cut"]}, "method": {"name": "r²SCAN on a slab, with HSE06 for the band edges that are marked so", "program": "dft", "known_error": "In our tests on ten faces, ionisation energies were on average 0.4 eV off in HSE06 and 0.8 in r²SCAN, and up to 1.1 and 1.7 too low (MgO), and seven faces' affinities 0.3 and 0.4 eV off on average, and up to 0.9 and 1.2; the surface energy is untested."}, "notes": ["The band edges given are the crystal's own.", "Broken As–S bonds may be left dangling, and a face that rebonds can have a far lower energy and other band edges.", "The surface stress is rough: in our test on one face of a metal, it went from 0.8 to 1.9 N/m with the mesh and the thickness.", "The cut breaks 5.0 Cu–S (2.29 Å), 2.5 Ag–S (2.54 Å) and 2.5 As–S (2.23 Å) bonds per nm², for the two new faces together.", "The slab's two sides differ, so its energy and stress are their means, and any pair of numbers is in the order of the terminations.", "The slab is bare and stoichiometric. A learned potential (PET-OMat) chose its cut and starting positions, from which r²SCAN relaxed it, with its middle held. A reconstruction may have been missed.", "The remaining notes are on the crystal's structure and ground state.", "r²SCAN puts Cu's and Ag's filled d levels too high, so such a compound's gap is typically 0.6 to 1.1 eV too narrow, and can close."], "caution": "Some of these results are doubtful; see the notes after them.", "structure": {"cell": {"a": 5.53, "c": 10.172}, "sites": [["Ag", "2a", 0, 0, 0], ["Cu", "4d", 0, 0.5, 0.25], ["As", "2b", 0, 0, 0.5], ["S", "8i", 0.2265, 0.2265, 0.3661]], "relaxed_in": "r²SCAN", "starting_structure": "a calculated one from the Alexandria database", "slab": {"atoms": 40, "thickness_A": 19.6, "surface_cell": {"a": 6.42, "b": 6.42, "gamma": 104.9}}}, "values": {"mean_surface_energy_J_per_m2": 0.38, "ionisation_energy_eV": [5.84, 5.7], "electron_affinity_eV": [5.44, 5.3], "ionisation_energy_hse06_eV": [6.26, 6.25], "electron_affinity_hse06_eV": [5.06, 5.05], "work_function_eV": [5.8, 5.66], "mean_tensile_surface_stress_averaged_over_directions_N_per_m": 0.8, "outer_atoms_move_out_from_slab_middle_A": [{"S": 0.3}, {"S": 0.02, "Ag": -0.37, "As": 0.17}]}, "ground_state": {"method": "r²SCAN", "program": "dft", "energy_above_hull_meV_per_atom": 21, "magnetic_order": "none"}, "notes_on_the_results": {"notes": ["The slab has no gap, because its faces have states of their own or charge passes between them. Moments or a larger reconstruction could open a gap and lower the energy.", "HSE06 was run on a mesh that is coarse for a slab with no gap, so its band edges are less sure."]}, "run_times": {"this_property": ["The learned potential PET-OMat, first guess at the structure, which DFT may not use (8 atoms): 8 s on 4 vCPUs (Intel Xeon).", "The learned potential PET-OMat, screening and relaxations of candidate slabs, 3 runs (at most 128 atoms): from 70 s (1 face) to 7.6 min (13 faces) on 16 vCPUs (AMD EPYC), summing to 10 min.", "r²SCAN relaxation in a fixed cell, 8 runs (cell with vacuum): from 20 s (32 atoms, 16 k-points, 2 steps) to 2.9 min (72 atoms, 21 k-points, 7 steps) on 16 vCPUs (AMD EPYC), summing to 8.3 min.", "r²SCAN single point, 8 runs (cell with vacuum): from 25 s (32 atoms, 36 k-points) to 2.3 min (72 atoms, 40 k-points) on 16 vCPUs (AMD EPYC), summing to 8.4 min.", "r²SCAN single point, 7 runs: from 18 s (8 atoms, 225 k-points) to 2.9 min (8 atoms, 1,400 k-points) on 4 vCPUs (AMD EPYC), summing to 6.7 min.", "HSE06 single point with band energies (8 atoms, 5×5×5 k-mesh, bands at 1 k-point): 26 s on 16 vCPUs (AMD EPYC).", "r²SCAN single point with band energies, 2 runs (8 atoms, bands at 1 k-point): 8 s (5×5×5 k-mesh) and 9 s (147 k-points) on 4 vCPUs (AMD EPYC).", "r²SCAN single point with band energies (32 atoms, 36 k-points, bands at 28 k-points, cell with vacuum): 49 s on 16 vCPUs (AMD EPYC).", "HSE06 single point, 3 runs (cell with vacuum): from 43 s (24 atoms, 9 k-points) to 5.9 min (48 atoms, 8 k-points) on 16 vCPUs (AMD EPYC), summing to 8.2 min.", "Together these used 10 vCPU-hours.", "These runs were for 3 cuts of its faces together."]}}